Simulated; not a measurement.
{"formula": "TiNi2Zn", "space_group": "Fm-3m", "property": "Bader charges", "method": {"name": "r²SCAN, with Bader's analysis of the density", "program": "our DFT code", "known_error": "In our tests on over 100 crystals, our DFT code's and VASP's mean charges of an element differed by 0.01 e in the median, and by about 0.3 e at most, in perchlorates, where our DFT code's match a calculation with all the electrons."}, "notes": ["A Bader charge is not an oxidation state: in a salt it's usually smaller, and in an alloy it also counts how the atoms share the space.", "Our own script averages the atoms' charges, and gives any maximum of the density on a bond between two like atoms of a non-metal or metalloid to those atoms.", "Electrons between the atoms, as in an electride, count as an atom's unless the density has a maximum there."], "values": {"mean_charges_e": {"Ti": 1.43, "Ni": -0.71, "Zn": -0.01}, "mean_basin_volumes_Å3": {"Ti": 9.4, "Ni": 13.8, "Zn": 12.2}}, "structure": {"cell": {"a": 5.812}, "sites": [["Ti", "4a", 0, 0, 0], ["Ni", "8c", 0.25, 0.25, 0.25], ["Zn", "4b", 0.5, 0.5, 0.5]], "relaxed_in": "r²SCAN", "starting_structure": "a calculated one from the Open Quantum Materials Database"}, "ground_state": {"method": "r²SCAN", "program": "our DFT code", "energy_above_hull_meV_per_atom": 0, "magnetic_order": "none"}, "run_times": {"this_property": ["Our DFT code, r²SCAN single point with Bader charges (4 atoms, 16×16×16 k-mesh): 11 s on 4 vCPUs (AMD EPYC)."]}}